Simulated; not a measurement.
{"formula": "VMnIrAl", "space_group": "F-43m", "property": "optical response and colour of a metal", "method": {"name": "r²SCAN", "program": "dft", "known_error": "In our tests on 21 metals, its reflectance near 633 nm missed the measured one by 4 percentage points in the median, but by 19 to 28 in copper, TiN and AuAl₂, and in an earlier test by 38 in VN."}, "notes": ["The spectrum is that of independent particles, without local fields or spin–orbit coupling. The free electrons' damping isn't calculated, but taken as 0.1 eV. The transitions between bands are smeared by 0.1 eV, and their lifetimes, which would smooth peaks and dips, are left out.", "A reflectance is a flat surface's at normal incidence, and the colour is that of its mirror reflection in daylight. They and ε are means over polarisations. The film is free-standing and has that mean ε, and the sunlight is AM1.5G. The sphere is far smaller than the wavelength, and a value for a range is a mean over photon energy. The dip is the lowest clear local minimum from 390 to 750 nm, and its place is only rough."], "caution": "Some of these results are doubtful; see the notes after them.", "structure": {"cell": {"a": 5.878}, "sites": [["V", "4a", 0, 0, 0], ["Mn", "4c", 0.25, 0.25, 0.25], ["Ir", "4d", 0.75, 0.75, 0.75], ["Al", "4b", 0.5, 0.5, 0.5]], "relaxed_in": "r²SCAN", "starting_structure": "a calculated one from the Open Quantum Materials Database"}, "values": {"unscreened_plasma_energy_of_free_electrons_eV": null, "lowest_plasmon_eV": null, "interband_onset_eV": 0.84, "reflectance_percent": {"450 nm": 60, "550 nm": 65, "633 nm": 65, "650 nm": 64}, "permittivity_at_633_nm": {"ε1": 30, "ε2": 54}, "dip_in_reflectance": {"wavelength_nm": 460, "reflectance_percent": 60}, "interband_ε2": {"0.5 eV": 0.49, "0.75 eV": 0.75, "1 eV": 2.6, "1.25 eV": 10, "1.5 eV": 31, "2 eV": 55, "3 eV": 33, "5 eV": 11}, "colour_CIELAB": {"L*": 84, "a*": -1, "b*": 3, "C*": 3}, "sunlight_absorbed_by_an_opaque_piece_percent": 40, "daylight_through_a_10_nm_film_percent": 7, "absorption_of_a_small_sphere_in_water_um2_per_um3": {"400 to 700 nm": 6.3, "700 to 1350 nm": 0.85}, "mean_interband_ε2_from_800_to_2500_nm": 7.9}, "ground_state": {"method": "r²SCAN", "program": "dft", "energy_above_hull_meV_per_atom": 51, "magnetic_order": "none"}, "notes_on_the_results": {"notes": ["In this method it is a semimetal, whose few free carriers depend on how the Fermi level is smeared. Their plasma energy comes out about 1.5 eV, which is too rough to count as a value, and the plasmon gets none either.", "Up to 8 eV, the mean ε₂ of the transitions between bands has a local peak of 55 at 2.0 eV. It first reaches 1 at 0.84 eV.", "The absorption of a small sphere of it in water has no strong, clear peak between 0.5 and 5 eV, but rises to 50 μm² per μm³ by 5 eV. The sphere's plasmon needs ε₁ near −3.5 and a small ε₂."]}, "run_times": {"this_property": ["r²SCAN single point with independent-particle optics (4 atoms, 11×11×11 k-mesh, 57 bands, k·p interpolation between the k-points): 29 s on 4 vCPUs (AMD EPYC)."]}}